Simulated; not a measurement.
{"material": "amorphous SiO₂/largely crystalline HfO₂ with an oxide layer of 75% U and 25% Be", "family": "dipole layers between amorphous silica and largely crystalline hafnia", "design": {"dopant": "Be", "codopant": "U", "share": 75}, "added_cations_1e14_per_cm2": {"Be": 1.81, "U": 5.44}, "method": "Learned potentials made this structure. NEP89 quenched the two films, and PET-MAD relaxed them, and then, with every mass set to 25 u, melted the middle of the stack at 5000 K, held it at 3200 K for 4.5 ps, cooled it to 1400 K in 9 ps and then to 100 K, and relaxed it. r²SCAN at 500 eV (PAW, Γ point, dipole correction) then relaxed it for up to 12 steps, towards 0.12 eV/Å. Atoms tagged 0 stayed where the potentials put them, and those tagged 2 moved as one body. The undoped stacks' and crystalline oxides' values were calculated beforehand in the DFT code, with the same PAW files. A threshold shift is the vacuum step of a blank, which is the same stack with a layer of HfO₂, less this stack's.", "check_against_measurements": "This method missed its check: for six elements, differences between mean shifts were 0.32 V off, where 0.25 was allowed and predicting no change gives 0.44. That supports a large change's direction, and not its size. The other quantities are unchecked. No measured shift was compared for Be. No measured shift was compared for U.", "limits": "There is no silicon channel, gate metal or fixed charge, and the layer was put at the interface by hand. The potentials have no explicit long-range electrostatics. PET-MAD's energies favour large dipoles more than r²SCAN's do, so it probably exaggerates differences between layers. The slab's free faces can set its gap. The melt's height is fixed by an assumed volume for each oxide, which the added thickness mostly repeats.", "note": "This is one small glass. Its step scatters from glass to glass by 0.6 to 1.2 V, depending on the layer, so only the mean of many is a prediction. A state's shares are as the DFT code divides it among the atoms, and another division would give other shares.", "zero_of_the_shifts": "The blank only adds HfO₂ to HfO₂, which should shift nothing, yet its vacuum step lies 0.26 ± 0.05 V from that of the stack with no layer, for an unknown cause. So the zero of these shifts is unsure by about that much, and those from the blank were mostly more negative than the measured ones. This layer's mean shift is negative from the blank and positive from the stack with no layer, so the calculation doesn't show which way it moves a threshold.", "threshold_shift_of_all_cells_V": {"mean": -0.044, "standard_error": 0.062, "cells": 123, "mean_from_the_stack_with_no_layer": 0.228}, "left_out_of_the_mean_because": "the gap was under 0.2 eV", "r2SCAN": {"vacuum_step_hafnia_less_silica_eV": 0.481, "slab_gap_eV": 0.033, "highest_filled_state_shares": {"O": 0.95, "Si": 0.0, "Hf": 0.04, "U": 0.01, "Be": 0.0}, "lowest_empty_state_shares": {"O": 0.11, "Si": 0.0, "Hf": 0.0, "U": 0.89, "Be": 0.0}, "threshold_shift_V": -1.748, "largest_force_left_eV_per_angstrom": 0.078, "dopants": {"Be": {"effective_coordination_number": 3.37, "oxygen_bond_angstrom": 1.592, "share_of_its_oxygens_on_Si": 0.43, "share_of_its_oxygens_on_Hf": 1.0}, "U": {"effective_coordination_number": 4.26, "oxygen_bond_angstrom": 1.995, "share_of_its_oxygens_on_Si": 0.35, "share_of_its_oxygens_on_Hf": 0.54}}, "Si_O_Si_bridges": 37, "oxygens_on_one_Si": 22, "O_O_bonds": 0}, "structure_from_the_learned_potentials": {"cell_angstrom": [10.5, 10.5, 30.0], "elements": "O O Si O O O O O O Si Si O Si Si Si O O O Si O O O Si O O O Si Si O O Si O O O Si O Si O O Si O O O O O Si O Si O Si Si O O Si Si Si O O O O O Si O O O O Si Si O O O O Hf O O Hf Hf O O Hf O O O Hf O O O O O O O O O Hf O O O Hf Hf O O Hf O Hf O O Hf O Hf O Hf O O O Hf O Hf Hf O O O O O Hf Hf O Hf Hf Hf Hf O O O O O O Hf O O O O Hf O O O U U O O O O O O U O O O O O U Be U O O O Be O O O U O O", "tags": "0111101110000010111110111110000101101110001000100110001101101110110101012112212111112221121122221122211112222121211112222211211211111122112222221111111111111111111111111111", "positions_angstrom": [[4.499, 5.243, 8.094], [2.983, 8.744, 16.674], [2.843, 4.267, 17.668], [2.914, 1.984, 12.393], [1.045, 9.107, 13.676], [5.368, 9.921, 7.924], [3.861, 4.665, 18.909], [5.918, 7.794, 12.368], [10.475, 6.652, 10.119], [0.792, 3.009, 8.745], [7.914, 2.068, 6.47], [8.447, 5.785, 8.604], [2.76, 0.124, 5.73], [0.438, 2.083, 5.96], [8.959, 6.021, 10.132], [2.792, 8.955, 5.316], [2.577, 5.805, 9.914], [7.796, 6.932, 10.787], [1.429, 6.466, 10.871], [8.934, 4.677, 11.044], [5.181, 6.533, 10.25], [0.823, 3.657, 5.575], [5.677, 9.352, 12.608], [5.647, 1.218, 9.878], [1.44, 3.98, 18.45], [8.172, 2.13, 11.436], [1.774, 1.939, 16.198], [3.788, 9.513, 8.118], [1.086, 4.467, 8.026], [6.609, 2.054, 5.465], [2.963, 7.455, 6.147], [6.298, 5.236, 12.251], [4.731, 3.863, 5.84], [5.225, 2.862, 12.653], [4.136, 5.461, 9.641], [4.02, 1.155, 5.311], [6.187, 4.042, 13.319], [2.148, 7.86, 11.292], [4.145, 9.665, 12.076], [8.201, 5.135, 7.147], [9.337, 1.757, 5.717], [6.716, 5.608, 6.578], [0.1, 3.038, 12.336], [8.079, 3.522, 7.174], [2.84, 0.066, 7.349], [6.01, 0.874, 8.34], [7.328, 5.173, 16.07], [5.057, 2.26, 5.998], [9.622, 5.495, 6.376], [9.408, 3.143, 11.174], [8.003, 0.705, 12.264], [3.342, 8.028, 7.624], [1.396, 0.926, 5.27], [5.08, 5.308, 6.565], [2.868, 9.285, 11.144], [0.78, 4.37, 13.217], [7.493, 1.018, 7.661], [7.598, 3.631, 13.908], [6.782, 10.236, 11.767], [1.676, 6.366, 6.164], [4.439, 4.029, 10.336], [7.64, 6.226, 17.308], [10.022, 2.849, 9.697], [4.261, 6.503, 5.767], [3.444, 9.614, 9.672], [1.085, 5.554, 12.146], [0.707, 5.04, 6.514], [6.334, 6.6, 11.413], [0.707, 1.94, 7.542], [2.157, 2.601, 9.599], [5.08, 1.998, 7.611], [7.669, 0.984, 13.808], [9.066, 4.863, 23.191], [9.484, 0.061, 12.095], [9.206, 7.678, 20.764], [3.814, 2.276, 24.297], [7.314, 2.277, 24.299], [5.148, 1.645, 15.174], [5.563, 6.225, 24.672], [0.512, 5.798, 17.358], [0.018, 9.295, 16.805], [9.102, 6.85, 16.992], [9.045, 0.256, 21.072], [9.774, 0.821, 16.934], [0.31, 9.0, 22.915], [9.067, 3.421, 24.721], [3.814, 8.999, 22.912], [2.033, 10.442, 21.214], [6.256, 7.88, 20.252], [3.818, 6.277, 22.713], [5.581, 10.354, 21.111], [8.179, 9.848, 16.074], [7.308, 8.998, 22.914], [9.059, 10.112, 23.198], [7.312, 6.279, 22.713], [9.06, 0.977, 24.671], [3.003, 2.973, 16.58], [0.505, 6.816, 20.612], [5.562, 10.115, 23.201], [7.318, 3.749, 22.905], [2.063, 3.418, 24.715], [0.398, 1.036, 20.541], [7.468, 5.433, 18.788], [5.822, 3.886, 19.225], [5.567, 5.228, 20.906], [0.314, 6.28, 22.712], [5.567, 4.865, 23.19], [5.563, 0.98, 24.678], [0.311, 7.522, 24.301], [0.7, 9.791, 19.292], [3.812, 7.523, 24.301], [5.264, 2.192, 20.091], [9.058, 8.667, 24.726], [2.028, 5.009, 20.944], [9.327, 3.749, 19.304], [2.304, 7.613, 20.877], [7.682, 6.484, 20.672], [0.312, 2.276, 24.295], [2.062, 6.223, 24.668], [3.816, 3.747, 22.903], [2.062, 0.976, 24.668], [0.31, 1.028, 22.712], [2.324, 1.346, 14.773], [7.203, 0.969, 20.505], [7.309, 7.523, 24.302], [2.361, 2.23, 20.131], [8.88, 3.7, 15.486], [2.062, 10.11, 23.196], [3.738, 2.807, 14.182], [3.667, 6.236, 20.477], [2.448, 5.489, 16.732], [0.158, 3.045, 20.555], [1.485, 0.791, 17.266], [8.162, 1.956, 16.328], [3.82, 1.028, 22.714], [2.062, 8.666, 24.724], [3.749, 0.929, 20.602], [7.578, 2.844, 19.727], [7.31, 1.029, 22.715], [0.314, 3.748, 22.901], [5.559, 8.67, 24.73], [2.066, 4.862, 23.19], [9.063, 6.225, 24.67], [5.565, 3.423, 24.716], [10.181, 4.692, 14.331], [9.787, 8.289, 15.27], [0.776, 0.41, 13.175], [10.205, 5.587, 19.271], [7.125, 10.287, 18.899], [9.739, 1.588, 18.732], [4.103, 7.513, 18.899], [10.157, 0.422, 14.726], [5.749, 9.62, 14.167], [3.915, 2.119, 10.738], [5.425, 9.972, 16.947], [0.719, 7.038, 15.623], [0.248, 2.495, 15.989], [9.492, 4.302, 17.289], [1.77, 10.447, 11.38], [5.612, 8.899, 18.674], [5.934, 4.414, 16.032], [6.618, 0.458, 15.546], [5.637, 3.695, 17.3], [3.766, 10.176, 19.039], [8.746, 7.72, 13.91], [1.604, 3.608, 20.063], [6.612, 7.452, 17.408], [5.187, 4.346, 14.628], [8.801, 4.868, 21.134], [1.998, 9.179, 18.089], [2.194, 4.003, 13.862], [1.184, 7.272, 18.567]]}, "structure_after_r2SCAN": {"cell_angstrom": [10.5, 10.5, 30.0], "elements": "O O Si O O O O O O Si Si O Si Si Si O O O Si O O O Si O O O Si Si O O Si O O O Si O Si O O Si O O O O O Si O Si O Si Si O O Si Si Si O O O O O Si O O O O Si Si O O O O Hf O O Hf Hf O O Hf O O O Hf O O O O O O O O O Hf O O O Hf Hf O O Hf O Hf O O Hf O Hf O Hf O O O Hf O Hf Hf O O O O O Hf Hf O Hf Hf Hf Hf O O O O O O Hf O O O O Hf O O O U U O O O O O O U O O O O O U Be U O O O Be O O O U O O", "tags": "0111101110000010111110111110000101101110001000100110001101101110110101012112212111112221121122221122211112222121211112222211211211111122112222221111111111111111111111111111", "positions_angstrom": [[4.499, 5.243, 8.094], [2.858, 9.134, 16.723], [2.747, 4.642, 17.694], [2.788, 2.31, 12.367], [0.928, 9.354, 13.656], [5.368, 9.921, 7.924], [3.747, 5.058, 18.942], [5.833, 7.992, 12.235], [10.45, 6.825, 10.06], [0.792, 3.009, 8.745], [7.914, 2.068, 6.47], [8.447, 5.785, 8.604], [2.76, 0.124, 5.73], [0.438, 2.083, 5.96], [8.948, 6.151, 10.102], [2.792, 8.955, 5.316], [2.557, 5.974, 9.873], [7.771, 7.071, 10.727], [1.4, 6.631, 10.829], [8.952, 4.824, 11.026], [5.17, 6.604, 10.179], [0.823, 3.657, 5.575], [5.659, 9.533, 12.609], [5.562, 1.313, 9.864], [1.348, 4.318, 18.466], [8.089, 2.332, 11.422], [1.635, 2.304, 16.211], [3.788, 9.513, 8.118], [1.086, 4.467, 8.026], [6.609, 2.054, 5.465], [2.963, 7.455, 6.147], [6.246, 5.429, 12.232], [4.731, 3.863, 5.84], [5.118, 3.084, 12.649], [4.098, 5.541, 9.617], [4.02, 1.155, 5.311], [6.1, 4.268, 13.33], [2.106, 8.017, 11.325], [4.128, 9.928, 12.065], [8.201, 5.135, 7.147], [9.337, 1.757, 5.717], [6.716, 5.608, 6.578], [0.039, 3.194, 12.357], [8.079, 3.522, 7.174], [2.84, 0.066, 7.349], [6.01, 0.874, 8.34], [7.191, 5.524, 16.108], [5.057, 2.26, 5.998], [9.622, 5.495, 6.376], [9.375, 3.283, 11.166], [7.94, 0.921, 12.276], [3.342, 8.028, 7.624], [1.396, 0.926, 5.27], [5.08, 5.308, 6.565], [2.849, 9.433, 11.158], [0.671, 4.584, 13.207], [7.493, 1.018, 7.661], [7.486, 3.846, 13.944], [6.758, 10.418, 11.758], [1.676, 6.366, 6.164], [4.324, 4.083, 10.328], [7.475, 6.576, 17.366], [10.033, 2.903, 9.722], [4.261, 6.503, 5.767], [3.436, 9.627, 9.668], [1.031, 5.682, 12.062], [0.707, 5.04, 6.514], [6.3, 6.763, 11.35], [0.707, 1.94, 7.542], [2.172, 2.606, 9.611], [5.08, 1.998, 7.611], [7.561, 1.206, 13.805], [8.922, 5.196, 23.237], [9.446, 0.328, 12.1], [9.033, 8.007, 20.803], [3.671, 2.609, 24.343], [7.171, 2.61, 24.345], [4.985, 1.863, 15.107], [5.42, 6.558, 24.718], [0.393, 6.153, 17.417], [0.015, 9.643, 16.736], [8.926, 7.246, 17.067], [8.903, 0.616, 21.11], [9.664, 1.142, 16.989], [0.167, 9.332, 22.961], [8.923, 3.753, 24.767], [3.67, 9.331, 22.958], [1.896, 10.765, 21.224], [5.965, 8.093, 20.409], [3.674, 6.61, 22.759], [5.428, 10.66, 21.124], [8.133, 10.169, 16.202], [7.165, 9.33, 22.96], [8.915, 10.444, 23.244], [7.168, 6.611, 22.759], [8.916, 1.31, 24.717], [2.876, 3.344, 16.554], [0.339, 7.147, 20.679], [5.418, 10.448, 23.248], [7.175, 4.081, 22.951], [1.92, 3.751, 24.761], [0.25, 1.375, 20.589], [7.342, 5.746, 18.829], [5.684, 4.214, 19.276], [5.424, 5.496, 20.963], [0.171, 6.612, 22.758], [5.423, 5.198, 23.236], [5.419, 1.313, 24.724], [0.167, 7.855, 24.348], [0.502, 10.192, 19.278], [3.669, 7.856, 24.347], [5.135, 2.525, 20.146], [8.915, 8.999, 24.772], [1.908, 5.353, 20.977], [9.18, 4.094, 19.339], [2.144, 7.945, 20.937], [7.513, 6.814, 20.736], [0.169, 2.608, 24.341], [1.918, 6.556, 24.714], [3.673, 4.08, 22.949], [1.919, 1.309, 24.714], [0.167, 1.361, 22.758], [2.184, 1.67, 14.79], [7.063, 1.313, 20.582], [7.165, 7.855, 24.348], [2.238, 2.588, 20.186], [8.77, 4.028, 15.523], [1.918, 10.443, 23.242], [3.642, 3.111, 14.258], [3.545, 6.597, 20.558], [2.33, 5.863, 16.77], [0.023, 3.387, 20.57], [1.363, 1.178, 17.298], [8.062, 2.267, 16.308], [3.676, 1.361, 22.76], [1.918, 8.998, 24.77], [3.61, 1.285, 20.66], [7.441, 3.162, 19.76], [7.166, 1.361, 22.761], [0.171, 4.081, 22.947], [5.416, 9.002, 24.776], [1.922, 5.195, 23.236], [8.919, 6.558, 24.716], [5.421, 3.755, 24.762], [10.018, 4.951, 14.237], [9.632, 8.598, 15.309], [0.736, 0.657, 13.17], [10.093, 5.908, 19.318], [6.997, 10.511, 19.028], [9.583, 1.942, 18.742], [3.891, 7.953, 18.956], [10.077, 0.741, 14.647], [5.733, 9.761, 14.17], [3.884, 2.185, 10.833], [5.412, 10.382, 16.955], [0.485, 7.243, 15.602], [0.107, 2.824, 15.97], [9.389, 4.658, 17.301], [1.806, 10.65, 11.383], [5.444, 9.235, 18.829], [5.814, 4.753, 16.067], [6.51, 0.707, 15.559], [5.466, 4.047, 17.328], [3.694, 10.578, 19.03], [8.495, 8.072, 14.01], [1.476, 3.96, 20.096], [6.391, 7.758, 17.529], [5.096, 4.619, 14.624], [8.663, 5.208, 21.166], [1.879, 9.542, 18.153], [2.07, 4.261, 13.896], [1.033, 7.642, 18.605]]}, "run_times": ["melt and quench of 2 cells with the learned potential PET-MAD, 64 runs (172 atoms): 2,895 to 4,950 s each on 4 vCPUs (AMD EPYC, Intel Xeon).", "r²SCAN relaxation, 128 runs (172 atoms): 465 to 4,455 s each on 16 vCPUs (AMD EPYC, Intel Xeon).", "HSE06 single point, 4 runs (172 atoms): 569 to 924 s each on 16 vCPUs (AMD EPYC)."]}